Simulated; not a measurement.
{"formula": "Cs2Sn3Sb2S10", "space_group": "P2_1/c", "property": "relaxed structure and formation energy", "method": {"name": "r²SCAN+rVV10", "program": "dft"}, "notes": ["A learned potential took the relaxation's first steps, and DFT finished it. No distortion of lower symmetry was looked for, except any that an order of spins or orbitals brings, so the crystal may be unstable against one.", "The values with spin–orbit coupling rest on a further run, with no atom moved. All the others leave it out.", "The hull is built from a list of measured and predicted phases of these elements, in the same method. Most of those were relaxed by a learned potential and then loosely by DFT, which in a few left the potential's cell as it was.", "A label such as Sn1 counts that element's sites, in the structure's order.", "Our list of phases has no other structure of this formula, so none was compared.", "The gap in r²SCAN+rVV10 is typically 20 to 30% too narrow, by our tests."], "values": {"formation_energy_eV_per_atom": -0.709, "energy_above_hull_meV_per_atom": 0, "cohesive_energy_eV_per_atom": 3.55, "band_gap_eV": 2.06, "gap_is_direct": false, "least_direct_gap_eV": 2.09, "density_g_per_cm3": 4.01, "volume_Å3_per_atom": 28.91, "magnetic_order": "none", "formation_energy_with_spin_orbit_eV_per_atom": -0.704, "band_gap_with_spin_orbit_eV": 2.05, "least_direct_gap_with_spin_orbit_eV": 2.08, "dimensions_of_bonding": 3, "is_polar": false, "nearest_neighbours_Å": {"Sn–S": 2.39, "Sb–S": 2.44, "Cs–S": 3.4}, "neighbours": {"Cs": "9 S at 3.40 to 3.87 Å [1 more S at 4.65 Å]", "Sn1": "6 S (2 at 2.54, 2 at 2.58 and 2 at 2.61 Å) [SnS₆ octahedron, angles 85 to 95°]", "Sn2": "5 S (4 at 2.39 to 2.52 and 1 at 2.84 Å)", "Sb": "6 S (3 at 2.44 to 2.52 and 3 at 3.33 to 3.46 Å) [SbS₃ trigonal pyramid]", "S1": "2 Sn at 2.39 and 2.58 Å (96° apart), 1 Sb at 3.33 Å and 2 Cs at 3.58 and 3.79 Å", "S2 and S4": "1 Sb at 2.44 to 2.52 Å, 1 Sn at 2.42 to 2.54 Å (Sb–S–Sn 94 to 95°) and 2 Cs at 3.40 to 3.77 Å", "S3": "1 Sb at 2.48 Å, 2 Sn at 2.61 and 2.84 Å and 1 Cs at 3.80 Å", "S5": "2 Sn at 2.43 and 2.52 Å (92° apart) and 2 Cs at 3.59 and 3.87 Å"}, "shortest_distances_of_other_pairs_Å": {"Sn–Sn": 3.55, "Sn–Sb": 3.63}, "lowest_mixture_of_other_formulas": [{"formula": "Cs2SnSb2S6", "space_group": "P-3", "share_of_atoms": 0.647, "formation_energy_eV_per_atom": -0.809, "structure_is_from": "Alexandria"}, {"formula": "SnS2", "space_group": "P-3m1", "share_of_atoms": 0.353, "formation_energy_eV_per_atom": -0.521, "structure_is_from": "the Materials Project"}], "energy_above_that_mixture_meV_per_atom": -2}, "measured": ["Measured on Cs2Sb2Sn3S10 (monoclinic): band gap 2.34 eV.", "Measured on Cs2Sb2Sn3S10 (monoclinic): density 4.03 g/cm³ (X-ray)."], "structure": {"cell": {"a": 7.009, "b": 13.501, "c": 12.037, "beta": 120.37}, "sites": [["Cs", "4e", 0.0345, 0.1634, 0.6514], ["Sn", "2a", 0, 0, 0], ["Sn", "4e", 0.3955, 0.0514, 0.344], ["Sb", "4e", 0.4934, 0.1461, 0.0934], ["S", "4e", 0.0038, 0.0617, 0.2037], ["S", "4e", 0.0962, 0.172, 0.958], ["S", "4e", 0.4269, 0.5271, 0.6346], ["S", "4e", 0.4292, 0.805, 0.6856], ["S", "4e", 0.4285, 0.1045, 0.5538]], "relaxed_in": "r²SCAN+rVV10", "before_relaxation": {"source": "a calculated one from the Materials Project", "space_group": "P2_1/c", "cell": {"a": 7.194, "b": 13.795, "c": 12.301, "beta": 120.75}, "sites": [["Cs", "4e", 0.0392, 0.165, 0.6554], ["Sn", "2a", 0, 0, 0], ["Sn", "4e", 0.3933, 0.0533, 0.3481], ["Sb", "4e", 0.4914, 0.1419, 0.0966], ["S", "4e", 0.0072, 0.0599, 0.2033], ["S", "4e", 0.0994, 0.1705, 0.962], ["S", "4e", 0.4219, 0.5287, 0.6312], ["S", "4e", 0.4288, 0.8092, 0.6844], ["S", "4e", 0.432, 0.1023, 0.5565]]}}, "notes_on_the_results": {"notes": ["Through its 6 S, Sn1 shares edges with 2 Sn and 4 Sb. Through its 5 S, Sn2 shares edges with 2 Sn and 1 Sb, and corners with 4 Sb. Through its 6 S, Sb shares edges with 3 Sn and 1 Sb, and corners with 4 Sn. That count leaves out Cs.", "The formation energy is relative to bcc Cs, grey Sn, rhombohedral Sb and orthorhombic S₈.", "The relaxed crystal is itself among the listed phases, one from the Materials Project, and the Materials Project or the COD lists a sample in its space group.", "No moments survive from a start with parallel spins.", "The band gap is indirect, from a point near k = (0.33, 0, −0.33) to a point near k = (0.14, 0.5, 0.36). The least direct gap lies at a point near k = (0.13, 0.49, −0.61). Here k is in the reciprocal axes of the conventional cell."], "on_the_method": {"known_error": "On compounds with a large volume per atom in our tests, it missed measured formation enthalpies by 0.06 eV per atom and volumes by 1.7% on average. Its competing phases and elements may have used any of our builds. Put on one zero, their energies agreed within 0.13 meV per atom in nine of ten, but about one magnetic run in fifty ended in another state."}}, "run_times": {"relaxation_and_ground_state": ["The learned potential PET-MAD, first guess at the structure, which DFT may not use (34 atoms): 14 s on 4 vCPUs (AMD EPYC).", "r²SCAN+rVV10 single point, 2 runs (34 atoms): 13 s (54 k-points) and 17 s (12 k-points, spin-polarised) on 16 vCPUs (AMD EPYC).", "r²SCAN+rVV10 single point (34 atoms, 8 k-points): 36 s on 4 vCPUs (AMD EPYC).", "r²SCAN+rVV10 relaxation (34 atoms, 12 k-points, 7 steps): 30 s on 16 vCPUs (AMD EPYC).", "r²SCAN+rVV10 single point with band energies, 4 runs (34 atoms, 12 k-points): from 25 s (bands at 25 k-points) to 35 s (bands at 45 k-points) on 16 vCPUs (AMD EPYC), summing to 1.9 min.", "r²SCAN+rVV10+SOC single point with band energies (34 atoms, 8 k-points, bands at 15 k-points): 49 s on 16 vCPUs (AMD EPYC).", "Together these used 63 vCPU-minutes."]}}